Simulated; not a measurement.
{"formula": "Nb2Te4O13", "space_group": "P-1", "property": "band gap under pressure", "method": {"name": "r²SCAN, from cells of slightly less and more volume with the shape and atoms relaxed, at 0 K", "program": "dft", "known_error": "In our tests of r²SCAN on nine mostly stiff crystals without moments, the gap's dE/d ln V was on average 1.0 eV from the measured one and its dE/dP 7 meV per GPa, though a soft crystal's error per GPa can be many times that."}, "notes": ["The slopes leave out spin–orbit coupling, which can change them.", "The remaining notes are on the crystal's structure and ground state.", "In a wide-gap oxide of Ti, V, Nb, Ta, Mo or W, the gap in r²SCAN is typically 0 to 15% below the measured edge of absorption, by our tests."], "values": {"gap_slope_with_pressure_meV_per_GPa": -53.7, "gap_slope_with_log_volume_eV": 2.32, "least_direct_gap_slope_with_log_volume_eV": 2.17, "hydrostatic_bulk_modulus_GPa": 43.1}, "structure": {"cell": {"a": 7.586, "b": 12.783, "c": 12.829, "alpha": 115.98, "beta": 90.2, "gamma": 90.25}, "sites": [["Nb", "2i", 0.1051, 0.2815, 0.4652], ["Nb", "2i", 0.1426, 0.7991, 0.9626], ["Nb", "2i", 0.3577, 0.2076, 0.0486], ["Nb", "2i", 0.3943, 0.7028, 0.5269], ["Te", "2i", 0.0505, 0.2353, 0.7122], ["Te", "2i", 0.1223, 0.4677, 0.2988], ["Te", "2i", 0.1281, 0.9859, 0.7988], ["Te", "2i", 0.2006, 0.5469, 0.0101], ["Te", "2i", 0.2875, 0.9468, 0.4813], ["Te", "2i", 0.3747, 0.5523, 0.724], ["Te", "2i", 0.3786, 0.0504, 0.2412], ["Te", "2i", 0.473, 0.2675, 0.8097], ["O", "2i", 0.0397, 0.5098, 0.1004], ["O", "2i", 0.0579, 0.424, 0.6212], ["O", "2i", 0.0631, 0.9286, 0.1102], ["O", "2i", 0.1056, 0.3826, 0.3856], ["O", "2i", 0.1125, 0.8791, 0.8687], ["O", "2i", 0.1255, 0.8994, 0.3511], ["O", "2i", 0.1258, 0.2454, 0.0712], ["O", "2i", 0.1281, 0.7536, 0.561], ["O", "2i", 0.1345, 0.1909, 0.5587], ["O", "2i", 0.1343, 0.7029, 0.0576], ["O", "2i", 0.1891, 0.1427, 0.3301], ["O", "2i", 0.1903, 0.641, 0.8234], ["O", "2i", 0.1916, 0.1393, 0.7529], ["O", "2i", 0.2911, 0.3409, 0.768], ["O", "2i", 0.3129, 0.5637, 0.3861], ["O", "2i", 0.3203, 0.0641, 0.8979], ["O", "2i", 0.3522, 0.6158, 0.6189], ["O", "2i", 0.3668, 0.1177, 0.136], ["O", "2i", 0.3731, 0.3295, 0.5016], ["O", "2i", 0.3736, 0.5991, 0.1476], ["O", "2i", 0.3811, 0.7946, 0.4333], ["O", "2i", 0.3759, 0.8316, 0.9937], ["O", "2i", 0.396, 0.3086, 0.9623], ["O", "2i", 0.4337, 0.8496, 0.6748], ["O", "2i", 0.4373, 0.3495, 0.1906], ["O", "2i", 0.4456, 0.9986, 0.4022]], "relaxed_in": "r²SCAN", "starting_structure": "a measured one from the Crystallography Open Database"}, "ground_state": {"method": "r²SCAN", "program": "dft", "energy_above_hull_meV_per_atom": 0, "band_gap_eV": 3.05, "band_gap_with_spin_orbit_eV": 3.02, "magnetic_order": "none"}, "notes_on_the_results": {"notes": ["With 2% less and more volume (steps of 0.02 in ln V), and the shape and atoms relaxed, the pressure changes by +0.93 and −0.80 GPa, which is a bulk modulus of 43.1 GPa. Each 1% of volume changes a by 0.26%, b by 0.37% and c by 0.32%, and the angles too.", "The r²SCAN gap changes by −47 meV when squeezed and by +45 meV when stretched, so dE/d ln V is 2.32 eV and dE/dP is −53.7 meV per GPa.", "The least direct gap changes by −45 meV when squeezed and by +42 meV when stretched, so its dE/d ln V is 2.17 eV and its dE/dP is −50.4 meV per GPa."]}, "run_times": {"this_property": ["r²SCAN relaxation in a fixed cell, 9 runs (76 atoms, 45 k-points): from 2.0 min (5 steps) to 4.8 min (8 steps) on 16 vCPUs, summing to 32 min.", "r²SCAN single point with band energies, 3 runs (76 atoms, 12 k-points, bands at 31 k-points): 37 to 46 s each on 16 vCPUs (AMD EPYC), summing to 2.0 min.", "Together these used 9.0 vCPU-hours."]}}